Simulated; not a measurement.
{"material": "A free film of polar orthorhombic (Pca2₁) ZrO2 with (001) faces, 6 layers of cations thick, in a 1×2 cell, at its crystal's own lattice, with 2 × (OH⁻ added on the polarisation's positive face and H⁺ added on its negative one) in the cell, doped with 1 × (1 Ta for Zr and 1 N for O) in the cell", "series": ["A free film of polar orthorhombic (Pca2₁) ZrO2 with (001) faces, 6 layers of cations thick, in a 1×2 cell, at its crystal's own lattice, with 2 × (OH⁻ added on the polarisation's positive face and H⁺ added on its negative one) in the cell, doped with 1 × (a dopant's neutral group) in the cell. What changes is the dopant.", "A free film of a compound in the phase polar orthorhombic (Pca2₁) with (001) faces, 6 layers of cations thick, in a 1×2 cell, at its crystal's own lattice, with 2 × (OH⁻ added on the polarisation's positive face and H⁺ added on its negative one) in the cell, doped with 1 × (1 Ta for the host's cation and 1 N for O) in the cell. What changes is the compound.", "A free film of ZrO2, 6 layers of cations thick, with 4 in each, at its crystal's own lattice, doped with 1 × (1 Ta for Zr and 1 N for O) in the cell. What changes is the phase and its face."], "method": "Plane-wave PAW DFT in VASP 6.6.1, with static nuclei and a 600 eV cutoff, on a neutral periodic film of Zr23TaO49H4N with 14 Å of vacuum and a dipole correction. It was cut from the crystal's r²SCAN+rVV10 structure (indexed on a cell of 5.273, 5.062 and 5.085 Å at 90.0°, 90.0° and 90.0°), with a face of 5.062 × 10.546 Å at 90.0°. Energies are on a 2×1 k-mesh that is shifted off Γ. Levels are on a 2×1 one with Γ, which can miss a band's edge, and so are HSE06's energies, as differences from r²SCAN+rVV10's. One-shot HSE06 is HSE06's energy and levels on r²SCAN+rVV10's orbitals, without self-consistency. There is no vibrational energy, substrate or electrode. The cell has 24 cation sites, 4 in each layer, so the dopants aren't dilute. At each depth the learned potential PET-MAD, with an electrostatic term of ours, searched their sites and surroundings, from the undoped film's r²SCAN+rVV10 structure. The dopants stay in the named layers of cations, or for an anion beside them, and anything that only balances their charge may lie about a layer further. The middle is only 2 layers under a face's, so it isn't the bulk. It is both central layers, which dopants may share, so the sign of the vacuum's step there can depend on which the search took. The faces' water and hydroxyls start as in the undoped film. Their protons may move, and their O may be replaced or taken, but they weren't otherwise searched again. A vacancy is the undoped film's site that ends empty, so one at an adsorbed water's or hydroxyl's place means that this has filled the vacancy in the lattice. r²SCAN+rVV10 relaxed the lowest few, with every atom free and steps from PET-MAD, and the other functionals' values are single points on the lowest that keeps the phase, or failing that the lowest. For the solution energy the undoped film takes up 1 cation of monoclinic TaON and gives off 1 cation of monoclinic ZrO2. By our own mark, a doped film keeps its phase if the bonds of the half of its cations that lie furthest from the dopants are, as vectors, within 0.16 Å of the undoped film's on average.", "known_errors": ["r²SCAN+rVV10's segregation energies, against 4 estimated from annealed surfaces (Y in ZrO2 and Al2O3, Ca in MgO and Mg in Al2O3): 143% off on average (our mark is 50%), and 3 are too large in size; 4 of 4 have the right sign. This missed our marks. Their trends across dopants, and the solution energies, are unchecked.", "The crystals' ionisation energies in HSE06, one-shot or self-consistent, against 9 from photoemission on oxides and GaN: 7% off on average (our mark is 10%), and 3 are too large in size; the changes between them are 71% off (mark 50%), and 24 of 27 go the right way. This missed our marks.", "A search with twice the effort, from another seed, found a lower form, by over 0.05 eV a cell, in 3 of 35 of the dopants' depths that keep their phase. The largest gain was 1.05 eV a cell, or 70% of their mean solution energy.", "With hydrogen on the faces, the levels depend on which of several nearly tied arrangements is lowest. In 33 of our first 94 watered films with several forms, those within 0.1 eV of each other differed by over 0.5 eV in the vacuum's step, and by up to 1.9 eV, or 30% of an ionisation energy.", "In PBEsol, Quantum ESPRESSO's energies for each area differ from VASP's by 1.1% on average, in 82 of our bare films.", "On average over the 319 of our bare ZrO2 films that had both, one-shot HSE06 differs from self-consistent HSE06 by 0.2% in the energy for each area, +0.05 eV (+0.6%) in the ionisation energy and +0.12 eV (+2.4%) in the gap.", "A dopant's own empty level may be further off. One-shot gaps are wider than self-consistent ones by 10% in TiO2, 32% in CeO2, and within 5% of them in our other compounds that had both.", "A doped film often has several nearly tied forms, and which is lowest can change the vacuum's step by 1 eV, or as much as its whole size."], "doubts": ["Some of these results are doubtful; see the notes after them."], "thickness_at_the_crystal's_density_nm": 1.53, "the_polarisation's_positive_face": "bottom", "segregation_energy_eV_per_Ta": {"about": "The film's energy with the dopants there, over that with them in its middle.", "in the top layer": {"r²SCAN+rVV10": -1.028, "r²SCAN": -1.06, "PBEsol": -0.915, "LDA": -0.908, "one-shot HSE06": -0.979, "methods_agree_on_the_sign": "yes"}, "in the bottom layer": {"r²SCAN+rVV10": -1.38, "r²SCAN": -1.407, "PBEsol": -1.214, "LDA": -1.188, "one-shot HSE06": -1.36, "methods_agree_on_the_sign": "yes"}}, "about_the_edges": "Against the vacuum beside each face. The film's own edges are its last filled and first empty levels, wherever in the film they lie.", "the_undoped_film's_own_edges_eV": {"r²SCAN+rVV10": {"top": {"ionisation_energy": 5.89, "electron_affinity": 1.75}, "bottom": {"ionisation_energy": 6.8, "electron_affinity": 2.66}, "gap": 4.14}, "one-shot HSE06": {"top": {"ionisation_energy": 6.64, "electron_affinity": 1.3}, "bottom": {"ionisation_energy": 7.55, "electron_affinity": 2.22}, "gap": 5.34}}, "about_the_sites": "Coordinations are Hoppe's effective ones, with their weighted bond lengths, and charges are Bader's.", "with_the_dopants": {"in the top layer": {"search": "PET-MAD relaxed 1002 starts, of which 0 left the phase, and r²SCAN+rVV10 relaxed 2. Of PET-MAD's starts, 3 came from the forms that like dopants or hosts take. The others ended +0.01 eV from this one.", "r²SCAN+rVV10_change_in_the_bonds_far_from_them_A": 0.0, "that_change_in_each_layer_from_the_top_A": [0.12, 0.05, 0.01, 0.01, 0.0, 0.0], "solution_energy_eV_per_Ta": {"r²SCAN+rVV10": -0.544, "r²SCAN": -0.609, "PBEsol": -0.427, "LDA": -0.356, "one-shot HSE06": -0.489, "methods_agree_on_the_sign": "yes"}, "change_from_the_undoped_film_in_the_top's_vacuum_over_the_bottom's_eV": {"r²SCAN+rVV10": 1.14, "r²SCAN": 1.14, "PBEsol": 1.11, "LDA": 1.12}, "the_film's_own_edges_eV": {"r²SCAN+rVV10": {"top": {"ionisation_energy": 7.01, "electron_affinity": 2.9}, "bottom": {"ionisation_energy": 6.78, "electron_affinity": 2.67}, "gap": 4.11}, "one-shot HSE06": {"top": {"ionisation_energy": 7.77, "electron_affinity": 2.45}, "bottom": {"ionisation_energy": 7.54, "electron_affinity": 2.22}, "gap": 5.31}}, "r²SCAN+rVV10_sites": [{"what": "Ta", "depth_under_the_top_layer_A": -0.1, "coordination": 4.1, "bond_A": 1.898, "bader_charge_e": 2.81}, {"what": "N", "depth_under_the_top_layer_A": -1.36, "distances_to_those_before_A": [3.93], "as": "1 NH2 on 2 cations at 2.34 Å, -0.64 e"}]}, "in the middle": {"search": "PET-MAD relaxed 584 starts, of which 3 left the phase, and r²SCAN+rVV10 relaxed 3. Of PET-MAD's starts, 2 came from the forms that like dopants or hosts take. The others ended +0.01 and +0.03 eV from this one.", "r²SCAN+rVV10_change_in_the_bonds_far_from_them_A": 0.02, "that_change_in_each_layer_from_the_top_A": [0.04, 0.07, 0.07, 0.04, 0.01, 0.01], "solution_energy_eV_per_Ta": {"r²SCAN+rVV10": 0.484, "r²SCAN": 0.451, "PBEsol": 0.488, "LDA": 0.552, "one-shot HSE06": 0.49, "methods_agree_on_the_sign": "yes"}, "change_from_the_undoped_film_in_the_top's_vacuum_over_the_bottom's_eV": {"r²SCAN+rVV10": 0.08, "r²SCAN": 0.08, "PBEsol": 0.07, "LDA": 0.07}, "the_film's_own_edges_eV": {"r²SCAN+rVV10": {"top": {"ionisation_energy": 5.52, "electron_affinity": 1.83}, "bottom": {"ionisation_energy": 6.35, "electron_affinity": 2.66}, "gap": 3.69}, "one-shot HSE06": {"top": {"ionisation_energy": 6.13, "electron_affinity": 1.38}, "bottom": {"ionisation_energy": 6.96, "electron_affinity": 2.21}, "gap": 4.75}}, "r²SCAN+rVV10_sites": [{"what": "Ta", "depth_under_the_top_layer_A": 5.09, "coordination": 5.9, "bond_A": 2.035, "bader_charge_e": 2.88}, {"what": "N", "depth_under_the_top_layer_A": 3.87, "distances_to_those_before_A": [1.97], "as": "1 N on 4 cations at 2.16 Å, -1.61 e"}]}, "in the bottom layer": {"search": "PET-MAD relaxed 1071 starts, of which 0 left the phase, and r²SCAN+rVV10 relaxed 6. Of PET-MAD's starts, 2 came from the forms that like dopants or hosts take. The others ended +0.26, +0.45, +0.61, +0.63 and +0.70 eV from this one.", "r²SCAN+rVV10_change_in_the_bonds_far_from_them_A": 0.01, "that_change_in_each_layer_from_the_top_A": [0.0, 0.01, 0.02, 0.05, 0.09, 0.2], "solution_energy_eV_per_Ta": {"r²SCAN+rVV10": -0.897, "r²SCAN": -0.957, "PBEsol": -0.726, "LDA": -0.636, "one-shot HSE06": -0.87, "methods_agree_on_the_sign": "yes"}, "change_from_the_undoped_film_in_the_top's_vacuum_over_the_bottom's_eV": {"r²SCAN+rVV10": 0.42, "r²SCAN": 0.42, "PBEsol": 0.42, "LDA": 0.44}, "the_film's_own_edges_eV": {"r²SCAN+rVV10": {"top": {"ionisation_energy": 5.93, "electron_affinity": 2.04}, "bottom": {"ionisation_energy": 6.42, "electron_affinity": 2.53}, "gap": 3.9}, "one-shot HSE06": {"top": {"ionisation_energy": 6.68, "electron_affinity": 1.58}, "bottom": {"ionisation_energy": 7.17, "electron_affinity": 2.07}, "gap": 5.1}}, "r²SCAN+rVV10_sites": [{"what": "Ta", "depth_under_the_top_layer_A": 12.53, "coordination": 5.3, "bond_A": 1.959, "bader_charge_e": 2.9}, {"what": "N", "depth_under_the_top_layer_A": 14.18, "distances_to_those_before_A": [4.59], "as": "1 NH2 on 2 cations at 2.28 Å, -0.61 e"}]}}, "r²SCAN+rVV10_structure_with_the_dopants_in_the_bottom_layer": {"cell_A": [[5.062, 0.0, 0.0], [0.0, 10.546, 0.0], [0.0, 0.0, 31.2]], "fractional_positions": {"H": "0.4366 0.6370 0.7757; 0.4749 0.1192 0.7754; 0.6494 0.4417 0.2425; 0.4040 0.3529 0.2243", "O": "0.4541 0.6585 0.7459; 0.9783 0.8984 0.7458; 0.4609 0.1062 0.7450; 0.5060 0.3810 0.7431; 0.9205 0.6697 0.6876; 0.9504 0.1637 0.6873; 0.0491 0.4181 0.6872; 0.4946 0.8676 0.6749; 0.9906 0.9042 0.6645; 0.4579 0.6087 0.6637; 0.4706 0.1151 0.6634; 0.5380 0.3628 0.6619; 0.9313 0.5697 0.6041; 0.0840 0.3142 0.6029; 0.9491 0.0698 0.5989; 0.0795 0.8089 0.5963; 0.5585 0.8840 0.5865; 0.4759 0.6342 0.5827; 0.5530 0.3818 0.5827; 0.4766 0.1329 0.5821; 0.0960 0.4400 0.5245; 0.9346 0.1867 0.5210; 0.0944 0.9358 0.5208; 0.9504 0.6810 0.5179; 0.4706 0.1174 0.5014; 0.5575 0.3682 0.5013; 0.5611 0.8672 0.5011; 0.4818 0.6182 0.5006; 0.0962 0.3148 0.4468; 0.9203 0.0554 0.4444; 0.1051 0.8074 0.4407; 0.9259 0.5606 0.4390; 0.4517 0.1288 0.4214; 0.5371 0.3854 0.4202; 0.4680 0.6325 0.4179; 0.5652 0.8801 0.4168; 0.8852 0.2070 0.3781; 0.0984 0.9407 0.3669; 0.0754 0.4456 0.3631; 0.9285 0.6934 0.3619; 0.4226 0.1295 0.3421; 0.5248 0.3704 0.3373; 0.4636 0.6259 0.3320; 0.5383 0.8830 0.3313; 0.8956 0.0709 0.3070; 0.0152 0.3130 0.2875; 0.0993 0.8397 0.2822; 0.9252 0.5821 0.2773; 0.4207 0.0897 0.2628", "Zr": "0.1953 0.7817 0.7102; 0.7554 0.0063 0.7052; 0.6915 0.5024 0.7040; 0.3004 0.2644 0.7035; 0.7521 0.7399 0.6279; 0.7453 0.2300 0.6220; 0.2723 0.9805 0.6219; 0.2719 0.4862 0.6217; 0.7422 0.5169 0.5426; 0.2811 0.2648 0.5411; 0.2832 0.7642 0.5410; 0.7490 0.0161 0.5408; 0.2692 0.4887 0.4629; 0.2772 0.9821 0.4603; 0.7418 0.2309 0.4596; 0.7542 0.7336 0.4596; 0.2563 0.2704 0.3842; 0.7139 0.5129 0.3789; 0.2971 0.7705 0.3788; 0.7415 0.0278 0.3787; 0.7927 0.7379 0.3049; 0.2115 0.4684 0.2996; 0.6622 0.2300 0.2953", "Ta": "0.2344 0.9979 0.3040", "N": "0.4959 0.3846 0.2512"}}, "notes_on_the_results": {"doubts": ["With the host's own atoms put back, the film with the dopants in the bottom layer relaxes in PET-MAD to 0.55 eV over the undoped film, so its values probably include a lasting rearrangement of the host or its protons."]}, "run_times": ["a crystal's r²SCAN+rVV10 relaxation in VASP, with steps from PET-MAD, 2 runs (12 atoms): 274 to 1,361 s each on 16 vCPUs (AMD EPYC).", "a search of the faces with the learned potential PET-MAD, 4 runs (36 to 78 atoms): 276 to 700 s each on 16 vCPUs (AMD EPYC, Intel Xeon).", "a film's r²SCAN+rVV10 relaxation in VASP, with steps from PET-MAD, 15 runs (78 atoms): 662 to 2,958 s each on 16 vCPUs (AMD EPYC, Intel Xeon).", "a search of the dopants' sites with the learned potential PET-MAD, 16 runs (78 atoms): 183 to 563 s each on 32 vCPUs (AMD EPYC, Intel Xeon).", "a search of the dopants' sites with the learned potential PET-MAD, 5 runs (78 atoms): 32 to 179 s each on 8 vCPUs (AMD EPYC, Intel Xeon).", "a film's single points in VASP, in r²SCAN+rVV10, r²SCAN, PBEsol and the LDA, with Bader's charges by critic2, 4 runs (78 atoms): 2,087 to 3,666 s each on 16 vCPUs (AMD EPYC, Intel Xeon).", "a film's one-shot HSE06 single point in VASP, after one in r²SCAN+rVV10, 4 runs (78 atoms): 648 to 942 s each on 32 vCPUs (AMD EPYC).", "a crystal's single points in VASP, in r²SCAN+rVV10, r²SCAN, PBEsol and the LDA, with Bader's charges by critic2, 2 runs (12 to 24 atoms): 302 to 511 s each on 8 vCPUs (AMD EPYC).", "a crystal's one-shot HSE06 single point in VASP, after one in r²SCAN+rVV10 (24 atoms): 177 s on 16 vCPUs (AMD EPYC).", "a crystal's r²SCAN+rVV10 relaxation in VASP, with steps from PET-MAD (12 atoms): 499 s on 8 vCPUs (AMD EPYC).", "a crystal's one-shot HSE06 single point in VASP, after one in r²SCAN+rVV10, 2 runs (12 atoms): 154 to 197 s each on 8 vCPUs (AMD EPYC).", "a crystal's single points in VASP, in r²SCAN+rVV10, r²SCAN, PBEsol and the LDA, with Bader's charges by critic2 (12 atoms): 179 s on 16 vCPUs (AMD EPYC)."]}